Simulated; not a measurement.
{"formula": "Sn2GeF6", "space_group": "P-1", "property": "phonon spectrum", "method": {"name": "harmonic phonons by finite displacements in r²SCAN", "program": "The DFT code for the forces and phonopy 4.13 for the interpolation, with our own scripts for the force constants and sums", "known_error": "In our tests of r²SCAN on insulators without moments, the highest optical frequency at Γ, without any longitudinal shift, was typically 1.3% from the measured one (91 crystals) and the entropy at 298 K 1.2% (62), with nine in ten within about 6 and 4%, but one soft polar mode was 30% too low."}, "notes": ["The force constants are from frozen waves at 8 distinct wavevectors, on a superlattice that is at least 13 Å across.", "The LO–TO splitting is from Born charges and ε∞ found by perturbation theory with r²SCAN.", "The optical frequencies at Γ are without the shift of the longitudinal modes.", "The sums over the modes are given whether or not the crystal survives to each temperature, and leave out anharmonicity and thermal expansion.", "An instability between the calculated wavevectors could be missed, as could a weak one to a uniform strain.", "The Debye temperature is that of a Debye spectrum with the same mean frequency, and can lie far from the usual one, which rests on the sound waves.", "Wavevectors q are in the reciprocal axes of the conventional cell.", "The values leave out spin–orbit coupling.", "The remaining notes are on the crystal's structure and ground state.", "The gap of a halide in r²SCAN is typically 25 to 35% too narrow, by our tests."], "caution": "Some of these results are doubtful; see the notes after them.", "values": {"has_imaginary_modes": null, "highest_frequency_cm-1": 555, "optical_frequencies_at_gamma_cm-1": [40, 43, 46, 49, 54, 58, 69, 77, 81, 85, 86, 90, 102, 109, 111, 114, 117, 126, 130, 133, 136, 140, 151, 166, 169, 173, 175, 179, 190, 192, 211, 218, 218, 224, 247, 253, 265, 284, 292, 350, 354, 360, 373, 399, 401, 412, 430, 447, 450, 503, 509], "highest_longitudinal_frequency_at_gamma_cm-1": 555, "frequencies_at_zone_boundary_cm-1": {"q = (0, 0, 1/2)": [10, 29, 30, 38, 47, 49, 54, 69, 70, 74, 74, 83, 88, 91, 94, 104, 110, 113, 123, 130, 135, 138, 141, 147, 160, 163, 171, 175, 176, 178, 186, 191, 193, 206, 219, 220, 228, 241, 246, 265, 286, 286, 351, 353, 362, 369, 409, 411, 426, 462, 466, 471, 490, 529], "q = (0, 1/2, 0)": [27, 31, 35, 37, 44, 51, 57, 60, 69, 69, 70, 76, 78, 82, 95, 99, 105, 115, 117, 122, 127, 130, 134, 136, 140, 148, 155, 161, 175, 181, 181, 191, 209, 219, 222, 225, 236, 251, 252, 268, 288, 291, 356, 371, 385, 392, 399, 400, 406, 426, 475, 479, 503, 518], "q = (1/2, 0, 1/2)": [28, 32, 36, 45, 47, 57, 58, 65, 65, 75, 75, 78, 82, 95, 97, 103, 103, 113, 120, 123, 125, 137, 139, 154, 159, 162, 165, 169, 172, 181, 188, 190, 196, 211, 222, 226, 232, 246, 251, 262, 285, 286, 345, 350, 371, 371, 399, 417, 424, 434, 476, 487, 498, 531], "q = (1/2, 1/2, 0)": [31, 35, 38, 42, 43, 53, 57, 57, 66, 68, 70, 76, 82, 94, 99, 100, 106, 109, 114, 116, 126, 128, 131, 134, 142, 151, 163, 169, 180, 184, 190, 191, 203, 210, 213, 228, 231, 251, 252, 262, 287, 294, 357, 357, 394, 397, 398, 409, 415, 432, 447, 449, 497, 549], "q = (1/2, 0, 0)": [31, 32, 33, 38, 47, 50, 50, 59, 65, 67, 72, 73, 76, 88, 94, 100, 106, 113, 115, 119, 123, 128, 135, 138, 145, 151, 160, 166, 170, 172, 188, 192, 212, 213, 223, 224, 238, 252, 258, 262, 284, 289, 346, 354, 370, 390, 398, 401, 403, 421, 456, 484, 516, 540], "q = (1/2, 1/2, 1/2)": [34, 36, 39, 49, 50, 57, 58, 60, 67, 73, 77, 78, 83, 91, 99, 107, 115, 117, 124, 126, 132, 134, 137, 139, 153, 164, 169, 170, 173, 180, 184, 192, 210, 215, 224, 224, 231, 234, 236, 262, 288, 289, 349, 358, 393, 395, 396, 410, 428, 445, 447, 469, 508, 521], "q = (0, 1/2, 1/2)": [35, 36, 41, 42, 52, 55, 58, 64, 67, 72, 76, 77, 80, 86, 96, 110, 114, 117, 119, 131, 134, 134, 135, 150, 156, 164, 171, 172, 173, 177, 180, 181, 209, 217, 221, 222, 230, 239, 251, 266, 286, 288, 355, 359, 386, 387, 392, 410, 425, 442, 470, 484, 496, 523]}, "dispersion_cm-1": {"(ζ, 0, 0)": {"ζ = 0": [0, 0, 0, 40, 44, 46, 49, 58, 59, 69, 79, 81, 85, 90, 90, 102, 111, 111, 114, 117, 126, 130, 134, 136, 144, 151, 166, 169, 175, 179, 186, 192, 195, 211, 218, 224, 245, 247, 258, 265, 284, 292, 354, 360, 373, 378, 401, 401, 412, 430, 450, 469, 509, 550], "ζ = 1/4*": [16, 20, 26, 41, 42, 47, 55, 58, 62, 68, 74, 77, 83, 85, 87, 101, 109, 115, 116, 118, 123, 131, 136, 137, 143, 151, 164, 166, 173, 176, 187, 192, 200, 217, 218, 226, 239, 251, 259, 264, 284, 290, 345, 356, 375, 384, 399, 401, 411, 424, 456, 476, 511, 546], "ζ = 1/2": [31, 32, 33, 38, 47, 50, 50, 59, 65, 67, 72, 73, 76, 88, 94, 100, 106, 113, 115, 119, 123, 128, 135, 138, 145, 151, 160, 166, 170, 172, 188, 192, 212, 213, 223, 224, 238, 252, 258, 262, 284, 289, 346, 354, 370, 390, 398, 401, 403, 421, 456, 484, 516, 540]}, "(0, ζ, 0)": {"ζ = 0": [0, 0, 0, 40, 43, 46, 49, 55, 58, 69, 77, 83, 85, 90, 96, 103, 109, 111, 114, 117, 126, 130, 134, 136, 148, 151, 167, 169, 175, 179, 179, 192, 206, 211, 218, 223, 232, 247, 254, 265, 284, 297, 351, 354, 373, 396, 401, 407, 412, 430, 450, 501, 509, 518], "ζ = 1/4*": [14, 16, 35, 40, 42, 46, 55, 60, 65, 69, 74, 75, 81, 84, 95, 99, 108, 113, 117, 121, 127, 129, 133, 138, 143, 151, 159, 165, 176, 178, 184, 188, 209, 215, 220, 225, 234, 249, 253, 267, 286, 294, 351, 363, 379, 397, 401, 404, 406, 429, 456, 494, 508, 517], "ζ = 1/2": [27, 31, 35, 37, 44, 51, 57, 60, 69, 69, 70, 76, 78, 82, 95, 99, 105, 115, 117, 122, 127, 130, 134, 136, 140, 148, 155, 161, 175, 181, 181, 191, 209, 219, 222, 225, 236, 251, 252, 268, 288, 291, 356, 371, 385, 392, 399, 400, 406, 426, 475, 479, 503, 518]}, "(0, 0, ζ)": {"ζ = 0": [0, 0, 0, 40, 44, 46, 49, 56, 58, 69, 79, 82, 85, 90, 92, 108, 111, 114, 117, 126, 128, 133, 136, 138, 151, 159, 168, 170, 175, 179, 190, 192, 196, 211, 218, 218, 231, 247, 254, 265, 284, 293, 351, 354, 365, 373, 401, 412, 419, 442, 450, 486, 509, 530], "ζ = 1/4*": [8, 16, 32, 39, 40, 50, 58, 61, 66, 72, 77, 80, 83, 92, 94, 104, 111, 116, 123, 130, 131, 133, 138, 143, 151, 161, 170, 171, 177, 180, 188, 190, 194, 210, 216, 220, 230, 245, 250, 265, 285, 289, 350, 354, 363, 371, 405, 413, 423, 448, 455, 482, 502, 530], "ζ = 1/2": [10, 29, 30, 38, 47, 49, 54, 69, 70, 74, 74, 83, 88, 91, 94, 104, 110, 113, 123, 130, 135, 138, 141, 147, 160, 163, 171, 175, 176, 178, 186, 191, 193, 206, 219, 220, 228, 241, 246, 265, 286, 286, 351, 353, 362, 369, 409, 411, 426, 462, 466, 471, 490, 529]}}, "density_of_states": {"bin_width_cm-1": 40, "percent_of_modes": [5, 17, 12, 13, 12, 9, 5, 4, 3, 5, 6, 3, 3, 2]}, "mean_frequency_cm-1": 202, "mean_frequency_by_element_cm-1": {"Sn": 116, "Ge": 177, "F": 235}, "debye_temperature_of_the_mean_frequency_K": 388, "widest_gap_cm-1": 41, "branch_groups": [{"branches": 40, "range_cm-1": [0, 268], "kinetic_energy_percent": {"F": 61, "Sn": 28, "Ge": 11}}, {"branches": 2, "range_cm-1": [284, 301], "kinetic_energy_percent": {"F": 82, "Ge": 17}}, {"branches": 12, "range_cm-1": [342, 555], "kinetic_energy_percent": {"F": 84}}], "zero_point_energy_meV_per_atom": 37.6, "vibrational_free_energy_meV_per_atom": {"50 K": 37, "100 K": 32, "200 K": 12, "298 K": -18, "600 K": -152, "1000 K": -388}, "vibrational_entropy_J_per_K_mol_atoms": {"50 K": 5.3, "100 K": 13.0, "200 K": 25.1, "298 K": 33.6, "600 K": 50.1, "1000 K": 62.6}, "isochoric_heat_capacity_J_per_K_mol_atoms": {"50 K": 7.9, "100 K": 14.3, "200 K": 20.3, "298 K": 22.5, "600 K": 24.3, "1000 K": 24.7}, "isochoric_specific_heat_at_298_K_J_per_g_K": 0.477, "mean_on_site_force_constant_N_per_m": {"Sn": 159, "Ge": 223, "F": 83}, "rms_displacement_along_one_axis_at_298_K_Å": null, "rms_displacement_along_one_axis_at_0_K_Å": null, "rms_displacement_by_axis_at_298_K_Å": null}, "structure": {"cell": {"a": 6.992, "b": 7.176, "c": 7.226, "alpha": 86.64, "beta": 85.49, "gamma": 62.11}, "sites": [["Sn", "2i", 0.0809, 0.0355, 0.2592], ["Sn", "2i", 0.4148, 0.3654, 0.2692], ["Ge", "2i", 0.2606, 0.2751, 0.8008], ["F", "2i", 0.1266, 0.3499, 0.2736], ["F", "2i", 0.1751, 1.0119, 0.5245], ["F", "2i", 0.2286, 0.6901, 0.2856], ["F", "2i", 0.3252, 0.442, 0.9493], ["F", "2i", 0.3317, 0.3984, 0.5909], ["F", "2i", 0.4404, 0.9372, 0.1949]], "relaxed_in": "r²SCAN", "starting_structure": "a calculated one from the Alexandria database"}, "ground_state": {"method": "r²SCAN", "program": "dft", "energy_above_hull_meV_per_atom": 34, "magnetic_order": "none"}, "notes_on_the_results": {"notes": ["No mode is imaginary at the wavevectors that were calculated. Between them the interpolation dips to 4i cm⁻¹ in a few modes, which is probably its own error.", "The mode of 10 cm⁻¹ at q = (0, 0, 1/2) is within the calculation's noise of zero, and so might be imaginary.", "The zone's boundary is listed only where a wave doubles the cell. The softest mode there has 49% of its kinetic energy on Sn, 30% on F and 21% on Ge. F moves furthest.", "The displacements are unsettled and may be far off, and the sums at 50 to 200 K are less sure than the rest, since they rest on the longest waves, which the interpolation makes too soft.", "The dispersion's lines are in the reciprocal axes of the conventional cell, and run from Γ up to the wave that doubles the primitive cell. A point with * is interpolated, which is least sure for the lowest branches, and can make a real mode imaginary. At ζ = 0 the longitudinal modes have their shift for that direction. Here the interpolation may well make the lowest modes too soft."]}, "run_times": {"this_property": ["r²SCAN single point, 244 runs: from 8 s (18 atoms, 4×4×4 k-mesh) to 35 s (36 atoms, 32 k-points) on 16 vCPUs (AMD EPYC), summing to 84 min.", "r²SCAN DFPT permittivity and Born charges with their ground state (18 atoms, 36 k-points, further k-points of its own for the field's response): 26 s on 16 vCPUs (AMD EPYC).", "phonopy, phonon spectrum and thermal properties from given force constants (18 atoms): 8 s on 4 vCPUs (AMD EPYC).", "phonopy, phonon density of states from given force constants (18 atoms): 3 s on 4 vCPUs (AMD EPYC).", "phonopy, phonon dispersion from given force constants (18 atoms): 2 s on 4 vCPUs (AMD EPYC).", "Together these used 22 vCPU-hours."]}}